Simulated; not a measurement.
{"formula": "MgMnB14", "space_group": "Imma", "property": "magnetic ordering temperature, exchange couplings and magnons", "method": {"name": "r²SCAN linear response, with a classical Monte Carlo", "program": "The DFT code and UppASD 6.0.2", "known_error": "On insulators it came within a fifth of the measured ordering temperature for 10 of 16 in our first test, but within a quarter for only 3 of 11 in a second, where it gave 0.5 to 5 times the measured one."}, "notes": ["The spins are turned slightly, with all the electrons free to relax, and the energy is mapped on E = −Σ J e·e over pairs of unit vectors, so a positive J favours parallel spins.", "The magnons are from linear spin-wave theory without anisotropy.", "The response is on a k-mesh of 144 points, with 332 empty bands and a smearing of 0.05 eV.", "The Curie–Weiss temperature is much rougher than an ordering temperature, and can have the wrong sign where couplings compete.", "A coupling's neighbours are the number of such pairs that an atom of its first site has, on average.", "With the same couplings, quantum spins S would have mean-field and Curie–Weiss temperatures (S + 1)/S times as large as these classical ones.", "For Cr, Mn, Fe and Ni, r²SCAN's couplings are about 1.1 to 1.7 times too strong (judging by Alaei et al., arXiv:2504.15764). Classical spins order too low, which partly hides that in the temperature.", "The remaining notes are on the crystal's structure and ground state.", "r²SCAN can choose the wrong magnetic order, or give one to a crystal that really has none."], "caution": "Some of these results are doubtful; see the notes after them.", "structure": {"cell": {"a": 5.924, "b": 10.414, "c": 8.118}, "sites": [["Mg", "4e", 0, 0.25, 0.637], ["Mn", "4c", 0.25, 0.25, 0.25], ["B", "8h", 0, 0.0833, 0.1745], ["B", "8h", 0, 0.1408, 0.3818], ["B", "8h", 0, 0.1665, 0.973], ["B", "16j", 0.1571, 0.0642, 0.8369], ["B", "16j", 0.2469, 0.0789, 0.0454]], "relaxed_in": "r²SCAN", "starting_structure": "a calculated one from the Alexandria database"}, "values": {"neel_temperature_K": 190, "mean_field_temperature_K": 713, "curie_weiss_temperature_K": -1120, "model_keeps_the_order": true, "magnon_bandwidth_meV": 81, "fastest_magnon_speed_km_per_s": 39, "slowest_magnon_speed_km_per_s": 9.0, "mean_spins_with_what_they_induce_μB": {"Mn": 4.6}, "chief_couplings": [{"pair": "Mn–Mn", "distance_Å": 2.96, "neighbours": 2, "spins": "opposed", "J_meV": -89.3}, {"pair": "Mn–Mn", "distance_Å": 5.92, "neighbours": 2, "spins": "parallel", "J_meV": -2.3}, {"pair": "Mn–Mn", "distance_Å": 6.6, "neighbours": 4, "spins": "opposed", "J_meV": -11.4}, {"pair": "Mn–Mn", "distance_Å": 7.24, "neighbours": 4, "spins": "parallel", "J_meV": -6.6}, {"pair": "Mn–Mn", "distance_Å": 7.24, "neighbours": 4, "spins": "parallel", "J_meV": -4.9}, {"pair": "Mn–Mn", "distance_Å": 8.87, "neighbours": 8, "spins": "opposed", "J_meV": -1.5}]}, "ground_state": {"method": "r²SCAN", "program": "dft", "energy_above_hull_meV_per_atom": 32, "magnetic_order": "antiferromagnetic"}, "notes_on_the_results": {"notes": ["In this calculation it is an insulator, with a gap of 0.28 eV. That is judged on a k-mesh, between whose points so narrow a gap may close.", "All of one atom's couplings add up to: Mn +184 meV. In such a sum each counts as positive where it favours this order. The model fades them out between 7 and 14 Å, and each sum is of the faded ones, though the chief couplings are given whole. In the model, parallel spins lie 236 meV per spin above this order, with the structure held.", "In the model this order is stable against every small turn, so no spiral, canting or other order lies lower.", "The remaining notes are on the crystal's structure and ground state.", "Calculated moments can open a gap as narrow as this crystal's in one that is really a metal, as r²SCAN's do in TaSe₂, though a real gap may also be wider."]}, "run_times": {"this_property": ["r²SCAN single point (32 atoms, 72 k-points, spin-polarised, light settings): 12 s on 16 vCPUs (Intel Xeon).", "r²SCAN single point with exchange couplings (32 atoms, 144 k-points, spin-polarised): 20 min on 16 vCPUs (Intel Xeon).", "UppASD, classical Heisenberg Monte Carlo temperature scan with the model's ground state and spin waves (2 spins and 96 couplings per cell, supercells of some thousands of spins): 37 s on 16 vCPUs (AMD EPYC).", "Together these used 5.5 vCPU-hours."]}}